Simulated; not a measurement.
{"formula": "PrBi2O4Br", "space_group": "P4/mmm", "property": "infrared spectrum", "method": {"name": "r²SCAN, from the harmonic vibrations at Γ and the Born charges", "program": "our DFT code", "known_error": "In our tests of r²SCAN on 200 measured infrared and Raman lines of 41 crystals, half of the frequencies were within 1.6% and nine in ten within 7%, soft ones worst, but no intensity was compared with a measurement; none of those tests used our PAW files with 4f in the core."}, "notes": ["By symmetry, the optical modes are 2A1g + B1g + 3Eg, seen in Raman spectra alone; 3A2u + 4Eu, seen in infrared spectra alone; and B2u, seen in neither.", "Only a few kinds of bond are examined in naming a mode's motion, so it may also stretch others.", "The lines are at their harmonic, transverse frequencies. Stability away from Γ wasn't calculated. Intensities are areas, averaged over directions and for a mole of the formula as it's written. A relative one has the largest as 100, and is null where symmetry forbids the line. Brackets give the direction of the field that is absorbed. Only the main shares of the kinetic energy are given.", "The values leave out spin–orbit coupling.", "The remaining notes are on the crystal's structure and ground state.", "Pr is calculated as trivalent, with its 4f electrons held in the core, so their moment and levels are left out. Its PAW file is pslibrary's, regenerated with an added f projector that was set by agreement with VASP.", "Pr's filled 4f level can really lie above the anions' bands, and narrow the gap greatly.", "The gap in r²SCAN is typically 20 to 30% too narrow, by our tests.", "With spin–orbit coupling a gap in r²SCAN is usually too narrow, so it needn't be nearer the real one than the gap without.", "The ground state's values with spin–orbit coupling are our DFT code's without it, plus the changes that VASP finds in r²SCAN, since our DFT code can't add it with our PAW files that hold 4f electrons in the core."], "caution": "The crystal's structure or ground state is in some doubt; see the notes after the results.", "structure": {"cell": {"a": 3.96, "c": 9.371}, "sites": [["Pr", "1a", 0, 0, 0], ["Bi", "2h", 0.5, 0.5, 0.2731], ["O", "4i", 0, 0.5, 0.1592], ["Br", "1b", 0, 0, 0.5]], "relaxed_in": "r²SCAN", "starting_structure": "a measured one from the Crystallography Open Database"}, "values": {"infrared_active_lines": 7, "strongest_line_cm-1": 261, "its_intensity_km_per_mol": 5118, "total_intensity_km_per_mol": 7432, "highest_polar_longitudinal_frequency_cm-1": 521, "lines": [{"frequency_cm-1": 56, "symmetry": "Eg", "relative_intensity": null, "raman_active": true, "kinetic_energy": "Bi 97%"}, {"frequency_cm-1": 59, "symmetry": "Eu (⊥ c)", "relative_intensity": 7, "raman_active": false, "kinetic_energy": "Br 86%"}, {"frequency_cm-1": 79, "symmetry": "A2u (∥ c)", "relative_intensity": 3, "raman_active": false, "kinetic_energy": "Br 86%"}, {"frequency_cm-1": 107, "symmetry": "Eu (⊥ c)", "relative_intensity": 2, "raman_active": false, "kinetic_energy": "Pr 69%, Bi 24%"}, {"frequency_cm-1": 116, "symmetry": "A1g", "relative_intensity": null, "raman_active": true, "kinetic_energy": "Bi 96%"}, {"frequency_cm-1": 201, "symmetry": "A2u (∥ c)", "relative_intensity": 0, "raman_active": false, "kinetic_energy": "Pr 67%, Bi 31%"}, {"frequency_cm-1": 261, "symmetry": "Eu (⊥ c)", "relative_intensity": 100, "raman_active": false, "kinetic_energy": "O 87%", "motion": "stretches Bi–O"}, {"frequency_cm-1": 265, "symmetry": "Eg", "relative_intensity": null, "raman_active": true, "kinetic_energy": "O 97%", "motion": "stretches Bi–O"}, {"frequency_cm-1": 308, "symmetry": "B2u", "relative_intensity": null, "raman_active": false, "kinetic_energy": "O 100%"}, {"frequency_cm-1": 401, "symmetry": "B1g", "relative_intensity": null, "raman_active": true, "kinetic_energy": "O 100%"}, {"frequency_cm-1": 410, "symmetry": "A2u (∥ c)", "relative_intensity": 27, "raman_active": false, "kinetic_energy": "O 90%"}, {"frequency_cm-1": 428, "symmetry": "Eu (⊥ c)", "relative_intensity": 6, "raman_active": false, "kinetic_energy": "O 99%", "motion": "stretches Bi–O"}, {"frequency_cm-1": 444, "symmetry": "Eg", "relative_intensity": null, "raman_active": true, "kinetic_energy": "O 100%"}, {"frequency_cm-1": 519, "symmetry": "A1g", "relative_intensity": null, "raman_active": true, "kinetic_energy": "O 96%"}]}, "ground_state": {"method": "r²SCAN", "program": "our DFT code", "energy_above_hull_meV_per_atom": 0, "magnetic_order_without_4f_moments": "none"}, "notes_on_the_results": {"notes": ["The Born charges, as means over directions and each element's atoms, are 4.32 for Pr, 4.42 for Bi, −2.82 for O and −1.87 for Br. A line's dipole needn't follow from the mean Born charges, since their principal values run from 2.71 to 5.27 for Bi and from −4.00 to −2.21 for O.", "The remaining notes are on the crystal's structure and ground state.", "The ground state's band edges weren't searched for again with spin–orbit coupling, so its gap with that may be too wide."]}, "run_times": {"this_property": ["Our DFT code, r²SCAN DFPT Γ-point phonons, permittivity and Born charges with their ground state (8 atoms, 100 k-points, 400-point k-mesh for the field's response in a reduced basis, 1,176-point k-mesh for the sum of the electric susceptibility): 1.9 min on 16 vCPUs (AMD EPYC)."]}}